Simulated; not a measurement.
{"formula": "Nb3P2", "space_group": "Pnma", "property": "orbital make-up of the electronic states", "method": {"name": "r²SCAN, with Löwdin's projections of the states", "program": "our DFT code", "known_error": "In our tests on 61 crystals, our DFT code and VASP agreed within 0.05 eV on a centre and 1 point on a share nine times in ten, but another choice of orbitals often changes a share by 10 to 60% of itself, and typically moves a centre by 0.1 eV, or by 0.3 for an early metal's d and 0.7 for a metal's p."}, "notes": ["Our DFT code projects the states on free atoms' orbitals, made orthogonal by Löwdin's method, and our own script averages over energy, so counts and shares are approximate.", "A shell's centre is the mean energy of the middle 80% of its filled states, over all its element's atoms, and its marks are the means around their 10% and 90% points. Its count includes its share of the bonds, so a formally empty shell has one too.", "Energies are from the Fermi level, and states are counted down to −17 eV. A shell may have gaps between its marks, so its centre is a mean and needn't be a level. Weight in a distant band can pull a mark far out, and the centre too.", "Densities of states are of both spins, and are converged to about 5%, except beside narrow peaks and in dips. Those at the Fermi level are averaged over about 0.1 eV, so beside a steep edge they take in its tail.", "The rest of the states lies in shells that aren't named, such as most elements' outer s, or in no orbital, as between the atoms. Most metals' empty p shells aren't projected on, so their neighbours' counts and shares take in part of that weight."], "structure": {"cell": {"a": 9.777, "b": 3.435, "c": 9.482}, "sites": [["Nb", "4c", 0.0524, 0.25, 0.1235], ["Nb", "4c", 0.2087, 0.25, 0.7943], ["Nb", "4c", 0.3815, 0.25, 0.0716], ["P", "4c", 0.3006, 0.25, 0.4951], ["P", "4c", 0.4608, 0.25, 0.8223]], "relaxed_in": "r²SCAN", "starting_structure": "a calculated one from the Alexandria database"}, "values": {"filled_shells": {"Nb 4d": {"electrons_per_atom": 4.4, "centre_eV": -2.96, "lower_mark_eV": -7.3, "upper_mark_eV": -0.6}, "P 3p": {"electrons_per_atom": 3.5, "centre_eV": -4.76, "lower_mark_eV": -6.4, "upper_mark_eV": -2.8}}, "states_at_the_fermi_level_per_eV_per_atom": 0.52, "mean_states_per_eV_per_atom_in_ranges_from_the_fermi_level": {"−1.5 to 0 eV": 0.49, "−0.3 to 0 eV": 0.47, "0 to 0.3 eV": 0.59, "0 to 1.5 eV": 0.65}, "shares_at_the_fermi_level_percent": {"Nb 4d": 87, "P 3p": 7, "the rest": 6}, "states_at_the_fermi_level_per_eV_per_atom_of_its_element": {"Nb 4d": 0.75, "P 3p": 0.085}}, "ground_state": {"method": "r²SCAN", "program": "our DFT code", "energy_above_hull_meV_per_atom": 33, "magnetic_order": "none"}, "notes_on_the_results": {"notes": ["Within 1.5 eV of the Fermi level the density of states, per eV and atom and averaged over about 0.1 eV, is highest (0.73) at +1.25 eV. Within 1.5 eV of the Fermi level it is lowest (0.35) at −0.40 eV."]}, "run_times": {"this_property": ["Our DFT code, r²SCAN single point with density of states (20 atoms, 160 k-points, 931-point k-mesh for the density of states): 50 s on 16 vCPUs (AMD EPYC)."]}}